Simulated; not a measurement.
{"property": "adsorption energy", "adsorbate": "Si2Cl6", "adsorbate_name": "hexachlorodisilane", "adsorbate_formula": "Cl6Si2", "surface": "bare β-Ga₂O₃(010)", "series": ["Adsorption of Si2Cl6 on bare oxides, changing the oxide", "Adsorption of Si2Cl6 on β-Ga₂O₃(010), changing how the surface is ended"], "definition": "The energy of the slab with one adsorbate, less those of the relaxed clean slab and the free adsorbate, so that a negative one means binding. It has no zero-point, thermal or spin–orbit term.", "method": "Plane-wave PAW DFT, with a dipole correction and Gaussian smearing of 0.01 eV, extrapolated to none. r²SCAN+rVV10 relaxed the slabs at a cutoff of 570 eV with the Γ point. rev-vdW-DF2, RPBE-D3, HSE06-D3 and ωB97M-V are self-consistent single points on those structures, at 510 eV (570 for ωB97M-V). D3 is the dftd3 library's, with zero damping for RPBE and Becke–Johnson damping for HSE06. The free adsorbate is in a box, at Γ. The DFT code's cutoffs are the middle of a smooth edge, and its single points have its search for lower electronic states. The slab's runs have no spin, and that with the adsorbate was tested for a magnetic state.", "slab": "The slab was cut from the bulk crystal, with 6 planes, of which the lowest 2 are held. Its back is bare and relaxed. Its cell has 48 Ga and 72 O, and one adsorbate on one side, which is 0.73 per nm².", "search": "The learned potential PET-MAD with D3 and another learned potential proposed poses from 240 starts and 48 further moves. DFT took a few steps in 13 trials, and went on to relax 4. The search was for the whole molecule, and didn't look for its reactions, whose products may lie much lower. Starts were put in contact, so a barrier may lie between the gas and a structure here.", "known_errors": "Against 25 measured energies of small molecules on bare MgO, TiO₂ and ZnO, r²SCAN+rVV10 passed our check. It missed them by 0.12 eV on average (20% of their mean), always binding too strongly, and changes between like cases by 0.08 eV (23%). The other methods' errors in the energies were 9% in rev-vdW-DF2, 17% in RPBE-D3, 24% in HSE06-D3 and 19% in ωB97M-V. None of those adsorbates had Cl or Si, so this case counts as unchecked. In 76 adsorptions of molecules on silicon and, less often, its oxide and nitride, mostly weak ones, the mean differences from our values corrected to CCSD(T) were 8% (0.05 eV) for r²SCAN+rVV10, 10% for rev-vdW-DF2, 12% for ωB97M-V, 15% for RPBE-D3 and 17% for HSE06-D3. In 70 random cases, two searches that were at least as thorough as this one differed by over 0.05 eV in five (by up to 1.2 eV, or about 50%), and in a sixth only one of them found a minimum with the molecule whole. So a lower structure is missed in a few per cent or more. In 25 cases, 1.3 to 2 times the area moved the energy by 0.02 eV on average (1%), and 0.19 at most. In 27 cases on nine crystalline faces, a slab half as thick again moved it by 0.01 eV on average (1%) and 0.08 at most, but on rutile TiO₂(110) the thickness moved it by up to 0.3 eV (12%).", "notes": ["The energies here count from a higher, metastable form."], "doubts": ["Some of these results are doubtful; see the notes after them."], "adsorption_energy_eV": {"r²SCAN+rVV10": -3.07, "rev-vdW-DF2": -2.56, "RPBE-D3": -1.93, "HSE06-D3": -3.25, "ωB97M-V": -3.23}, "agreement": "The 5 functionals agree on the sign. They span 1.32 eV, or 43% of r²SCAN+rVV10's value.", "lower_product_from_another_start": {"about": "So in r²SCAN+rVV10 the whole adsorbate is at best metastable. The barrier to this wasn't calculated and may be high, and other products may lie lower.", "binding": "It is split into Cl4Si2 (bonded to the surface's O) and 2 × Cl (bonded to the surface's Ga). Within the adsorbate 2 Si–Cl bonds opened. Within the slab 3 Ga–O bonds opened and 1 Ga–O bond formed.", "energy_from_the_same_zero_eV": {"r²SCAN+rVV10": -5.37, "rev-vdW-DF2": -4.75, "RPBE-D3": -4.54, "HSE06-D3": -5.65, "ωB97M-V": -5.53}}, "in_r²SCAN+rVV10": {"geometry": {"about": "A bond here is a distance within 0.4 Å of the sum of two covalent radii, or 0.3 Å with H.", "binding": "2 of its Si are each bonded to 1 O of the surface; 3 of its Cl are each bonded to 1 Ga of the surface. Within the slab 2 Ga–O bonds formed.", "bonds_to_the_surface": {"adsorbate Si (which had bonds to 3 Cl and 1 Si) to surface O (which had bonds to 2 Ga)": {"ang": [1.67, 1.79], "bond_index_ICOBI": [0.7, 0.51]}, "adsorbate Cl (which had bonds to 1 Si) to surface Ga (which had bonds to 4 O)": {"ang": [2.22, 2.4, 2.58], "bond_index_ICOBI": [0.72, 0.46, 0.31]}}, "height_of_its_lowest_Cl_over_the_outermost_O_ang": 1.27, "its_most_changed_bonds_free_and_adsorbed_ang": {"Si–Cl": [[2.033, 2.531], [2.034, 2.203], [2.034, 2.198], [2.033, 2.138]], "Si–Si": [[2.327, 2.348]]}, "largest_move_in_the_slab_but_for_H_ang": {"Ga": 0.81}, "shortest_distance_to_its_periodic_images_ang": 7.03}, "parts_of_the_energy_eV": {"straining_the_slab": 2.56, "straining_the_adsorbate": 4.3, "joining_the_two_in_those_shapes": -9.93}, "rVV10's_term_within_the_whole_eV": -0.86, "bader_charges_e": {"net_on_the_adsorbate's_atoms": 0.37, "at_its_closest_bonds_before_and_after": {"adsorbate Si (which had bonds to 3 Cl and 1 Si)": [2.27, 2.1], "surface O (which had bonds to 2 Ga)": [-1.23, -1.5], "adsorbate Cl (which had bonds to 1 Si)": [-0.76, -0.59], "surface Ga (which had bonds to 4 O)": [1.92, 1.93]}}, "dipole_of_the_free_adsorbate_debye": 0.0, "shift_of_the_vacuum_level_on_adsorption_eV": 0.54, "other_relaxed_structures": [{"binding": "2 of its Si are each bonded to 1 O of the surface; 2 of its Cl are each bonded to 1 Ga of the surface. Within the slab 2 Ga–O bonds formed.", "closest_bonds": ["adsorbate Si (which had bonds to 3 Cl and 1 Si) to surface O (which had bonds to 2 Ga), 1.69 Å", "adsorbate Si (which had bonds to 3 Cl and 1 Si) to surface O (which had bonds to 2 Ga), 1.69 Å"], "energy_from_the_same_zero_eV": -2.98}], "structure": {"about": "In Å, from the slab's nearest atom, with z along the outward normal.", "cell_ang": [[11.595, 0.0, 0.0], [-2.913, 11.854, 0.0], [0.0, 0.0, 29.0]], "adsorbate": ["Si -2.80 -0.13 1.75", "Cl -0.57 -2.56 1.18", "Si -0.48 -0.39 1.55", "Cl -0.36 2.11 1.92", "Cl 0.99 -0.55 2.96", "Cl -3.84 -2.07 1.80", "Cl -2.89 0.00 3.89", "Cl -3.80 1.74 1.52"], "nearest_atoms_of_the_slab": ["O 0.00 0.00 0.00", "O -2.82 -0.38 -0.02", "Ga -0.14 2.05 -0.28", "Ga -2.70 -2.37 -0.28", "Ga -5.78 1.58 -0.36", "O 0.53 -4.91 -0.06", "O -0.18 3.95 -0.37", "O -5.79 3.43 -0.08", "O -2.66 -4.27 -0.29", "Ga 0.02 -1.15 -1.51", "O -1.51 -2.11 -1.73", "O -5.74 -0.18 -0.07", "O -3.35 4.51 -0.05", "O -4.37 1.88 -1.65", "O -5.41 -4.19 -0.06", "Ga -1.22 -5.44 -0.30", "Ga -2.89 0.75 -1.50", "O -4.13 -2.32 -1.62", "O 1.50 -2.27 -1.58", "O 2.81 -0.22 -0.05", "O -1.37 1.75 -1.66", "Ga 1.35 -4.19 -1.67", "Ga -4.25 3.83 -1.63", "O 1.27 1.95 -1.59", "Ga -5.68 -1.26 -1.51"]}}, "orbital_levels_from_the_vacuum_eV": {"about": "A thin slab's edges differ from a thick crystal's, and may be those of either face. An empty level within 1.2 eV of the vacuum is left out.", "r²SCAN+rVV10": {"clean_slab_over_the_whole_zone": {"highest_filled": -6.41, "lowest_empty": -4.49}, "free_adsorbate": {"highest_filled": -7.79, "lowest_empty": -1.72}, "with_the_adsorbate_on_the_mesh": {"highest_filled": -6.94, "lowest_empty": -4.96, "shares_of_those_on_the_adsorbate": [0.0, 0.02]}}, "HSE06": {"clean_slab_over_the_whole_zone": {"highest_filled": -7.19, "lowest_empty": -4.08}, "free_adsorbate": {"highest_filled": -8.34, "lowest_empty": -1.53}, "with_the_adsorbate_on_the_mesh": {"highest_filled": -7.72, "lowest_empty": -4.6, "shares_of_those_on_the_adsorbate": [0.81, 0.02]}}}, "notes_on_the_results": {"doubts": ["It counts as whole, but has 1 Si–Cl bond stretched by over 18%, and so has gone part of the way to a reaction."]}, "runs_below": "They are those on the slab with its adsorbate, and any that ran out of memory. The references' had like inputs, and are left out with their warnings. The first steps were stopped after six on purpose, which the DFT code can call a failure.", "run_times": ["relaxations with a learned potential, and not DFT (128 atoms): 37 s on one shared H100.", "search for poses with the learned potential PET-MAD-S 1.6.0 and D3 (128 atoms): 1,528 s on 16 vCPUs (AMD EPYC).", "r²SCAN+rVV10 first steps from several poses in the DFT code, 4 runs (128 atoms): 222 to 851 s each on 8 vCPUs (AMD EPYC, Intel Xeon).", "r²SCAN+rVV10 relaxation, 4 runs (128 atoms): 243 to 802 s each on 8 vCPUs (Intel Xeon).", "r²SCAN+rVV10 single point, 3 runs (128 atoms): 162 to 491 s each on 8 vCPUs (AMD EPYC, Intel Xeon).", "rev-vdW-DF2 and RPBE single points, 2 runs (128 atoms): 38 to 120 s each on 8 vCPUs (AMD EPYC, Intel Xeon).", "HSE06 single point, 2 runs (128 atoms): 393 to 1,035 s each on 8 vCPUs (AMD EPYC, Intel Xeon).", "ωB97M-V single point, 2 runs (128 atoms): 1,872 to 2,432 s each on 8 vCPUs (AMD EPYC, Intel Xeon)."]}